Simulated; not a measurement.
{"formula": "KLi4AlO4", "space_group": "P2_1/c", "property": "refractive index and optical absorption", "method": {"name": "r²SCAN by independent particles, moved to HSE06's gap, without excitons, local fields, phonons or spin–orbit coupling", "program": "dft", "known_error": "In our tests on 54 crystals with direct gaps over 1.2 eV, it missed the refractive index measured below the gap by 3% on average, while Abbe numbers were about a quarter too high, and absorption near the edge was often only half the measured."}, "notes": ["The remaining notes are on the crystal's structure and ground state.", "The gap in r²SCAN is typically 20 to 30% too narrow, by our tests."], "structure": {"cell": {"a": 5.514, "b": 15.331, "c": 10.985, "beta": 109.67}, "sites": [["K", "4e", 0.0489, 0.073, 0.1673], ["K", "4e", 0.4062, 0.7026, 0.2733], ["Li", "4e", 0.0607, 0.5772, 0.0427], ["Li", "4e", 0.0884, 0.6231, 0.7712], ["Li", "4e", 0.1073, 0.7389, 0.4777], ["Li", "4e", 0.2144, 0.1613, 0.6261], ["Li", "4e", 0.3113, 0.5205, 0.9232], ["Li", "4e", 0.328, 0.6205, 0.6276], ["Li", "4e", 0.3587, 0.0661, 0.9772], ["Li", "4e", 0.4718, 0.1535, 0.4924], ["Al", "4e", 0.1899, 0.2268, 0.8799], ["Al", "4e", 0.3841, 0.0165, 0.7033], ["O", "4e", 0.038, 0.1341, 0.9211], ["O", "4e", 0.0485, 0.0366, 0.6394], ["O", "4e", 0.0661, 0.2371, 0.7091], ["O", "4e", 0.0982, 0.1814, 0.4497], ["O", "4e", 0.4414, 0.5639, 0.1017], ["O", "4e", 0.4498, 0.6099, 0.8251], ["O", "4e", 0.4706, 0.7157, 0.5515], ["O", "4e", 0.4981, 0.0031, 0.1314]], "relaxed_in": "r²SCAN", "starting_structure": "a calculated one from the Materials Project"}, "values": {"refractive_index_at_long_wavelengths": 1.6, "electronic_permittivity": 2.55, "refractive_index_at_589_nm": 1.61, "refractive_index_at_589_nm_by_polarisation": {"at 29° from c": 1.61, "at 48° from a": 1.61, "along b": 1.62}, "birefringence_at_long_wavelengths": 0.013, "birefringence_at_589_nm": 0.015, "abbe_number": 53, "onset_of_direct_absorption_at_1_per_μm_eV": 6.26, "onset_above_band_gap_eV": 0.39, "onset_of_direct_absorption_at_10_per_μm_eV": 6.82, "direct_absorption_at_589_nm_per_μm": 0, "efficiency_of_an_ideal_solar_cell_0.5_μm_thick_by_direct_absorption_percent": 0.0}, "ground_state": {"method": "r²SCAN", "program": "dft", "energy_above_hull_meV_per_atom": 3, "magnetic_order": "none"}, "notes_on_the_results": {"notes": ["Every transition is moved up by 0.94 eV, which makes the least direct gap 5.86 eV, as in HSE06. That is also its band gap.", "The transition across r²SCAN's least direct gap, at Γ, is forbidden or nearly so: its Kane energy 2|p|²/m is under 0.01 eV. The first transition at that point whose mean Kane energy is 1 eV or more lies 0.35 eV higher.", "Direct absorption that is under 1 per μm, but can still matter in a thick piece, begins at the least direct gap of 5.86 eV.", "Some polarisation reaches 1 per μm at 6.20 eV, and at 6.38 eV all of them do, a spread of 0.18 eV. The first polarisation lies at 5° from c and the last nearly perpendicular to the bc plane, 90° apart.", "Up to 13 eV, the mean ε₂, smoothed by 0.1 eV, has a peak of 3.2 at 9.7 eV.", "The onsets share the error of HSE06's gap. In our tests on crystals other than halides to which it gave 4 to 6 eV, HSE06 missed 14 measured band gaps by 0.4 eV on average, nearly always too narrow, and 28 edges of absorption by as much, either way."]}, "run_times": {"this_property": ["HSE06 single point with band energies (80 atoms, 8 k-points, bands at 4 k-points): 49 s on 32 vCPUs (AMD EPYC).", "r²SCAN single point with independent-particle optics (80 atoms, 20 k-points, 396 bands, k·p interpolation between the k-points): 90 s on 16 vCPUs (AMD EPYC).", "r²SCAN single point with independent-particle optics (80 atoms, 20 k-points, 1 k-point for the optics, 135 empty bands): 41 s on 16 vCPUs (AMD EPYC).", "Together these used 61 vCPU-minutes."]}}